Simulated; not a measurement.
{"formula": "CoTe2", "space_group": "Pnnm", "property": "shifts of the vibrations at Γ with pressure", "method": {"name": "harmonic modes at Γ, from force constants by displacements in r²SCAN, in cells with 2% less and more volume, with the shape and atoms relaxed, in the same magnetic order", "program": "The DFT code, with our own scripts for the modes and their slopes", "known_error": "In our only test on a metal, Sb, the slope was nearly twice the measured one, while in 14 insulators without moments, half of 62 measured slopes, all under 10 cm⁻¹ per GPa, were met within 0.4."}, "notes": ["A Grüneisen parameter is −d ln ν/d ln V, and a slope is that times the frequency over the bulk modulus, both at zero pressure and 0 K.", "In our tests, two codes' Grüneisen parameters differed by up to 0.15 for lines above 170 cm⁻¹, and mostly by up to 0.4 for those from 90 to 150, and none under 90 was compared. For a line near 90 cm⁻¹ that pressure softens fast, they were −5.9 and −4.4.", "In our tests on 20 non-magnetic metals in r²SCAN, 1.5 times the k-points along each axis changed the highest line's Grüneisen parameter by 3% or less in 18, and by 10 and 14% in the other two.", "The k-points can move a metal's low modes far: in our tests a denser mesh raised one by half in one metal, and made a large imaginary one real in another.", "The values leave out spin–orbit coupling.", "The remaining notes are on the crystal's structure and ground state.", "r²SCAN can give a metal moments that are too large, or that the real one lacks, and can choose the wrong order."], "caution": "Some of these results are doubtful; see the notes after them.", "structure": {"cell": {"a": 5.328, "b": 6.398, "c": 3.938}, "sites": [["Co", "2a", 0, 0, 0], ["Te", "4g", 0.2197, 0.3657, 0]], "relaxed_in": "r²SCAN", "starting_structure": "a measured one from the Crystallography Open Database"}, "values": {"highest_mode_slope_cm-1_per_GPa": 5.2, "highest_mode_gruneisen_parameter": 1.78, "least_gruneisen_parameter_of_modes_from_50_cm-1": 0.7, "modes": [{"frequency_cm-1": 89, "symmetry": "Au", "allowed_in": "neither Raman nor infrared", "gruneisen_parameter": 0.7, "slope_cm-1_per_GPa": 0.8, "kinetic_energy_and_motion": "Te 76%, Co 24%"}, {"frequency_cm-1": 105, "symmetry": "B3g", "allowed_in": "Raman", "gruneisen_parameter": 1.5, "slope_cm-1_per_GPa": 2.1, "kinetic_energy_and_motion": "Te 100%"}, {"frequency_cm-1": 106, "symmetry": "B2u", "allowed_in": "infrared", "gruneisen_parameter": 1.1, "slope_cm-1_per_GPa": 1.5, "kinetic_energy_and_motion": "Te 93%"}, {"frequency_cm-1": 112, "symmetry": "B2g", "allowed_in": "Raman", "gruneisen_parameter": 1.4, "slope_cm-1_per_GPa": 2.1, "kinetic_energy_and_motion": "Te 100%"}, {"frequency_cm-1": 127, "symmetry": "Ag", "allowed_in": "Raman", "gruneisen_parameter": 1.3, "slope_cm-1_per_GPa": 2.1, "kinetic_energy_and_motion": "Te 100%"}, {"frequency_cm-1": 131, "symmetry": "Ag", "allowed_in": "Raman", "gruneisen_parameter": 1.6, "slope_cm-1_per_GPa": 2.8, "kinetic_energy_and_motion": "Te 100%"}, {"frequency_cm-1": 139, "symmetry": "B3u", "allowed_in": "infrared", "gruneisen_parameter": 1.1, "slope_cm-1_per_GPa": 2.0, "kinetic_energy_and_motion": "Te 96%"}, {"frequency_cm-1": 147, "symmetry": "B1g", "allowed_in": "Raman", "gruneisen_parameter": 2.1, "slope_cm-1_per_GPa": 4.2, "kinetic_energy_and_motion": "Te 100%"}, {"frequency_cm-1": 166, "symmetry": "B1g", "allowed_in": "Raman", "gruneisen_parameter": 1.1, "slope_cm-1_per_GPa": 2.4, "kinetic_energy_and_motion": "Te 100%"}, {"frequency_cm-1": 180, "symmetry": "B2u", "allowed_in": "infrared", "gruneisen_parameter": 1.79, "slope_cm-1_per_GPa": 4.3, "kinetic_energy_and_motion": "Co 95%; stretches Co–Te"}, {"frequency_cm-1": 182, "symmetry": "B3u", "allowed_in": "infrared", "gruneisen_parameter": 2.07, "slope_cm-1_per_GPa": 5.1, "kinetic_energy_and_motion": "Co 98%; stretches Co–Te"}, {"frequency_cm-1": 195, "symmetry": "B3u", "allowed_in": "infrared", "gruneisen_parameter": 2.16, "slope_cm-1_per_GPa": 5.6, "kinetic_energy_and_motion": "Co 79%, Te 21%; stretches Co–Te"}, {"frequency_cm-1": 195, "symmetry": "Au", "allowed_in": "neither Raman nor infrared", "gruneisen_parameter": 2.21, "slope_cm-1_per_GPa": 5.8, "kinetic_energy_and_motion": "Co 76%, Te 24%; stretches Co–Te"}, {"frequency_cm-1": 211, "symmetry": "B2u", "allowed_in": "infrared", "gruneisen_parameter": 2.13, "slope_cm-1_per_GPa": 6.0, "kinetic_energy_and_motion": "Co 79%, Te 21%; stretches Co–Te"}, {"frequency_cm-1": 219, "symmetry": "B1u", "allowed_in": "infrared", "gruneisen_parameter": 1.78, "slope_cm-1_per_GPa": 5.2, "kinetic_energy_and_motion": "Co 81%, Te 19%; stretches Co–Te"}], "bulk_modulus_GPa": 74, "percent_change_of_axes_for_1_percent_of_volume": {"a": 0.29, "b": 0.35, "c": 0.36}}, "ground_state": {"method": "r²SCAN", "program": "dft", "energy_above_hull_meV_per_atom": 0, "magnetic_order": "ferromagnetic"}, "notes_on_the_results": {"notes": ["If it's really a metal, free electrons largely hide the infrared lines.", "A separate calculation of its harmonic spectrum, by frozen waves, found no imaginary mode at its own wavevectors."]}, "run_times": {"this_property": ["r²SCAN relaxation in a fixed cell, 6 runs (6 atoms, 672 k-points, spin-polarised): from 11 s (2 steps) to 25 s (3 steps) on 16 vCPUs (AMD EPYC), summing to 2.0 min.", "r²SCAN finite-difference Γ-point phonons with their ground state, 3 runs (6 atoms, 672 k-points, spin-polarised): 4.2 to 5.3 min each on 16 vCPUs (AMD EPYC), summing to 14 min.", "Together these used 4.2 vCPU-hours."]}}